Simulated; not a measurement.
{"formula": "K2CaCeF8", "space_group": "I-4m2", "property": "relaxed structure and formation energy", "method": {"name": "r²SCAN", "program": "dft", "known_error": "On oxides and halides in our tests, it missed measured formation enthalpies by 0.07 eV per atom and volumes by 1% on average. Its competing phases and elements may have used any of our builds. Put on one zero, their energies agreed within 0.13 meV per atom in nine of ten, but about one magnetic run in fifty ended in another state."}, "notes": ["A learned potential took the relaxation's first steps, and DFT finished it. No distortion of lower symmetry was looked for, except any that an order of spins or orbitals brings, so the crystal may be unstable against one.", "The hull is built from a list of measured and predicted phases of these elements, in the same method. Most of those were relaxed by a learned potential and then loosely by DFT, which in a few left the potential's cell as it was.", "A label such as K1 counts that element's sites, in the structure's order.", "The formation energy is relative to bcc K, fcc Ca, fcc Ce and F₂ molecules.", "Our list of phases has no other structure of this formula, so none was compared.", "The gap of a halide in r²SCAN is typically 25 to 35% too narrow, by our tests."], "values": {"formation_energy_eV_per_atom": -3.769, "energy_above_hull_meV_per_atom": 28, "cohesive_energy_eV_per_atom": 5.0, "band_gap_eV": 2.94, "gap_is_direct": false, "least_direct_gap_eV": 2.97, "density_g_per_cm3": 3.66, "volume_Å3_per_atom": 15.53, "magnetic_order": "none", "dimensions_of_bonding": 3, "is_polar": false, "nearest_neighbours_Å": {"Ce–F": 2.29, "Ca–F": 2.42, "K–F": 2.6}, "neighbours": {"K1": "8 F at 2.60 Å [KF₈ cube]", "K2": "8 F at 2.63 Å [KF₈ cube]", "Ca": "8 F at 2.42 Å [CaF₈ cube]", "Ce": "8 F at 2.29 Å [CeF₈ cube]", "F": "1 Ce at 2.29 Å, 1 Ca at 2.42 Å and 2 K at 2.60 and 2.63 Å"}, "lowest_mixture_of_other_formulas": [{"formula": "K2CeF6", "space_group": "P-62m", "share_of_atoms": 0.75, "formation_energy_eV_per_atom": -3.648, "structure_is_from": "the Materials Project"}, {"formula": "CaF2", "space_group": "Fm-3m", "share_of_atoms": 0.25, "formation_energy_eV_per_atom": -4.245, "structure_is_from": "the Materials Project"}], "energy_above_that_mixture_meV_per_atom": 28}, "structure": {"cell": {"a": 5.831, "c": 10.962}, "sites": [["K", "2a", 0, 0, 0], ["K", "2c", 0, 0.5, 0.25], ["Ca", "2b", 0, 0, 0.5], ["Ce", "2d", 0, 0.5, 0.75], ["F", "16j", 0.2115, 0.2611, 0.6288]], "relaxed_in": "r²SCAN", "before_relaxation": {"source": "a calculated one from the Alexandria database", "space_group": "I-4m2", "cell": {"a": 5.914, "c": 11.069}, "sites": [["K", "2a", 0, 0, 0], ["K", "2c", 0, 0.5, 0.25], ["Ca", "2b", 0, 0, 0.5], ["Ce", "2d", 0, 0.5, 0.75], ["F", "16j", 0.2104, 0.2622, 0.6291]]}}, "notes_on_the_results": {"notes": ["Through its 8 F, Ca shares edges with 4 Ce. Through its 8 F, Ce shares edges with 4 Ca. That count leaves out K.", "No moments survive from a start with parallel spins.", "The band gap is indirect, from Γ to the zone-boundary point k = (0, 0, 1). The least direct gap lies at Γ. Here k is in the reciprocal axes of the conventional cell."]}, "run_times": {"relaxation_and_ground_state": ["The learned potential PET-MAD, first guess at the structure, which DFT may not use (12 atoms): 19 s on 4 vCPUs (AMD EPYC).", "r²SCAN single point, 2 runs (12 atoms): 14 s (200 k-points) and 22 s (75 k-points, spin-polarised) on 4 vCPUs (Intel Xeon).", "r²SCAN relaxation (12 atoms, 75 k-points, 5 steps): 13 s on 4 vCPUs (Intel Xeon).", "r²SCAN single point with band energies, 2 runs (12 atoms, 75 k-points): 16 s (bands at 38 k-points) and 18 s (bands at 24 k-points) on 4 vCPUs (Intel Xeon).", "Together these used 6.8 vCPU-minutes."]}}